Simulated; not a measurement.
{"formula": "Sc3Mg4In", "space_group": "Immm", "property": "a calculation that gave no result", "of": {"calculation": "magnetocrystalline anisotropy", "settings": {"functional": "r2SCAN", "self-consistent": false}}, "method": {"name": "magnetocrystalline anisotropy, for the crystal as relaxed in r²SCAN", "program": "dft"}, "notes": ["The remaining notes are on the crystal's structure and ground state.", "r²SCAN can give a metal moments that are too large, or that the real one lacks, and can choose the wrong order."], "structure": {"cell": {"a": 4.415, "b": 4.688, "c": 17.616}, "sites": [["Sc", "2a", 0, 0, 0], ["Sc", "4j", 0.5, 0, 0.378], ["Mg", "4i", 0, 0, 0.2461], ["Mg", "4j", 0.5, 0, 0.1299], ["In", "2c", 0.5, 0.5, 0]], "relaxed_in": "r²SCAN", "starting_structure": "a calculated one from the Alexandria database"}, "ground_state": {"method": "r²SCAN", "program": "dft", "energy_above_hull_meV_per_atom": 38, "magnetic_order": "antiferromagnetic"}, "notes_on_the_results": {"notes": ["The anisotropy is not settled, since the spins' response to spin–orbit coupling could not be solved."]}, "run_times": {"this_calculation": ["r²SCAN single point with force-theorem magnetic anisotropy, stopped by an error (16 atoms, 120 k-points, spin-polarised): 80 s on 16 vCPUs (AMD EPYC)."]}}